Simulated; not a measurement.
{"formula": "La2Ir5B2", "space_group": "R-3m", "property": "relaxed structure and formation energy", "method": {"name": "r²SCAN", "program": "our DFT code", "known_error": "On alloys and other crystals with few anions or none in our tests, it missed measured formation enthalpies by 0.05 eV per atom and volumes by 1.5% on average. Its competing phases and elements may have used any of our builds. Put on one zero, their energies agreed within 0.13 meV per atom in nine of ten, but about one magnetic run in fifty ended in another state."}, "notes": ["A learned potential took the relaxation's first steps, and DFT finished it. No distortion of lower symmetry was looked for, except any that an order of spins or orbitals brings, so the crystal may be unstable against one.", "The values with spin–orbit coupling rest on a further run, with no atom moved. All the others leave it out. In our tests on six compounds, our DFT code and VASP differed by 0.01 eV per atom on average in the coupling's effect on the formation energy.", "The hull is built from a list of measured and predicted phases of these elements, in the same method. Most of those were relaxed by a learned potential and then loosely by DFT, which in a few left the potential's cell as it was.", "In our tests the cohesive energies of 22 transition metals missed by 0.4 eV per atom on average, and a compound carries its elements' errors in proportion.", "The states at the Fermi level are averaged over about 0.1 eV.", "A label such as La1 counts that element's sites, in the structure's order.", "The formation energy is relative to double hcp La, fcc Ir and α-rhombohedral B.", "Our list of phases has no other structure of this formula, so none was compared."], "structure": {"cell": {"a": 5.547, "c": 31.901}, "sites": [["La", "6c", 0, 0, 0.3485], ["La", "6c", 0, 0, 0.4501], ["Ir", "3a", 0, 0, 0], ["Ir", "9d", 0.5, 0, 0.5], ["Ir", "18h", 0.1628, 0.8372, 0.9278], ["B", "6c", 0, 0, 0.1185], ["B", "6c", 0, 0, 0.2164]], "relaxed_in": "r²SCAN", "before_relaxation": {"source": "a guess, made by putting other elements into another crystal's structure, and relaxing or resizing it with learned potentials", "space_group": "R-3m", "cell": {"a": 5.585, "c": 31.509}, "sites": [["La", "6c", 0, 0, 0.3485], ["La", "6c", 0, 0, 0.4495], ["Ir", "3a", 0, 0, 0], ["Ir", "9d", 0.5, 0, 0.5], ["Ir", "18h", 0.1634, 0.8366, 0.9276], ["B", "6c", 0, 0, 0.1179], ["B", "6c", 0, 0, 0.2164]]}}, "values": {"formation_energy_eV_per_atom": -0.771, "energy_above_hull_meV_per_atom": 0, "cohesive_energy_eV_per_atom": 6.98, "band_gap_eV": 0.0, "states_at_fermi_level_per_eV_per_atom": 0.29, "unenhanced_sommerfeld_coefficient_mJ_per_K2_per_mol_of_atoms": 0.67, "density_g_per_cm3": 14.77, "volume_Å3_per_atom": 15.74, "magnetic_order": "none", "formation_energy_with_spin_orbit_eV_per_atom": -0.753, "band_gap_with_spin_orbit_eV": 0.0, "states_at_fermi_level_with_spin_orbit_per_eV_per_atom": 0.31, "dimensions_of_bonding": 3, "is_polar": false, "nearest_neighbours_Å": {"Ir–B": 2.15, "Ir–Ir": 2.71, "La–Ir": 3.12}, "neighbours": {"La1": "12 Ir (3 at 3.23, 3 at 3.24 and 6 at 3.32 Å) and 4 La (1 at 3.24 and 3 at 3.35 Å)", "La2": "12 Ir (6 at 3.12 and 6 at 3.20 Å), 2 La at 3.19 and 3.24 Å and 6 B at 3.20 Å", "Ir1": "6 Ir at 2.78 Å and 6 La at 3.24 Å [icosahedron]", "Ir2": "4 B (2 at 2.22 and 2 at 2.25 Å), 6 Ir (4 at 2.77 and 2 at 3.02 Å) and 4 La at 3.20 Å", "Ir3": "2 B at 2.15 and 2.17 Å (96° apart), 6 Ir at 2.71 to 3.02 Å and 5 La (2 at 3.12, 1 at 3.23 and 2 at 3.32 Å)", "B1": "6 Ir (3 at 2.15 and 3 at 2.22 Å) and 3 La at 3.20 Å", "B2": "6 Ir (3 at 2.17 and 3 at 2.25 Å) and 3 La at 3.20 Å"}, "lowest_mixture_of_other_formulas": [{"formula": "LaIr2", "space_group": "Fd-3m", "share_of_atoms": 0.381, "formation_energy_eV_per_atom": -0.781, "structure_is_from": "the Materials Project"}, {"formula": "La2Ir5B4", "space_group": "Fmmm", "share_of_atoms": 0.349, "formation_energy_eV_per_atom": -0.805, "structure_is_by_analogy": true}, {"formula": "La2Ir9B6", "space_group": "P6/mmm", "share_of_atoms": 0.27, "formation_energy_eV_per_atom": -0.662, "structure_is_from": "Alexandria"}], "energy_above_that_mixture_meV_per_atom": -13}, "notes_on_the_results": {"notes": ["The relaxed crystal is itself among the listed phases, one built by analogy with a form of Ce₂Ir₅B₂.", "No lower state came from starting with parallel spins.", "Its electrons could fill whole bands, but these overlap the next by at least 0.76 eV."]}, "run_times": {"relaxation_and_ground_state": ["The learned potential PET-MAD, first guess at the structure, which DFT may not use (18 atoms): 9 s on 4 vCPUs (Intel Xeon).", "Our DFT code, r²SCAN single point, 2 runs (18 atoms): 19 s (196 k-points, light settings) and 21 s (32 k-points, spin-polarised) on 4 vCPUs (AMD EPYC).", "Our DFT code, r²SCAN single point, 3 runs (18 atoms): from 12 s to 12 s (both of those: 196 k-points, spin-polarised, light settings) on 16 vCPUs (AMD EPYC), summing to 36 s.", "Our DFT code, r²SCAN relaxation (18 atoms, 196 k-points, 5 steps): 16 s on 16 vCPUs (AMD EPYC).", "Our DFT code, r²SCAN single point with band energies (18 atoms, 196 k-points, bands at 98 k-points): 24 s on 16 vCPUs (AMD EPYC).", "Our DFT code, r²SCAN single point with density of states (18 atoms, 81 k-points, 648-point k-mesh for the density of states): 14 s on 16 vCPUs (AMD EPYC).", "Our DFT code, r²SCAN+SOC single point with density of states (18 atoms, 81 k-points, 648-point k-mesh for the density of states): 38 s on 16 vCPUs (AMD EPYC).", "Together these used 37 vCPU-minutes."]}}